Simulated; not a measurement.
{"formula": "WSe2", "space_group": "P6_3/mmc", "property": "the optical frequencies, with the atoms that move in each", "method": {"name": "lattice dynamics at Γ, starting from the crystal as relaxed in HSE06", "program": "our DFT code", "run_in": "HSE06", "as_run": ["Our DFT code calculated the vibrations at Γ by perturbation theory in HSE06, for the relaxed crystal."], "in_general": "The harmonic frequencies at the zone centre of the primitive cell are calculated in the ground state's own method and magnetic order, for a metal or an insulator. They leave out the longitudinal shift, anharmonicity and the rest of the zone, so they can't show that a crystal is stable. Against 15 or more crystals' measurements, r²SCAN's and HSE06's highest frequency was typically 2 or 3% off, more if soft. Our DFT code gives the force constants, or VASP the forces on displaced atoms, from which our own scripts take them. The scripts impose the crystal's symmetry and the acoustic sum rule, and find the modes."}, "notes": ["Our DFT code calculated the vibrations at Γ by perturbation theory in HSE06, for the relaxed crystal."], "caution": "Some of these results are doubtful; see the notes after them.", "structure": {"cell": {"a": 3.287, "c": 14.73}, "sites": [["W", "2c", "1/3", "2/3", 0.25], ["Se", "4f", "1/3", "2/3", 0.6372]], "relaxed_in": "HSE06", "starting_structure": "a measured one from the Crystallography Open Database"}, "values": {"lowest_optical_vibration_at_Γ_in_cm⁻¹": 7, "highest_vibration_at_Γ_without_the_longitudinal_shift_in_cm⁻¹": 319}, "notes_on_the_results": {"notes": ["Optical vibrations at Γ in cm⁻¹, each with the element that has the largest share of its kinetic energy: 7 (×2, 54% W), 9 (54% W), 180 (×2, 100% Se), 180 (×2, 100% Se), 256 (×2, 54% Se), 256 (×2, 54% Se), 257 (100% Se), 257 (100% Se), 319 (54% Se), 319 (54% Se). In a polar crystal these are the transverse frequencies.", "The lowest frequency is too near zero to tell whether the crystal would distort, since for such a vibration a real one under 20 cm⁻¹ can't be told from an imaginary one.", "Each element's frequency in cm⁻¹, if one of its atoms moved in every primitive cell, all in step, with the other atoms held, as a root mean square over sites and directions: W 189 and Se 207. That leaves out the forces between an atom and its own copies, the nearest 3.3 Å away, so an atom that moved alone could be far faster. The root mean square of all the frequencies at Γ, with the three acoustic ones as zero, is 201 cm⁻¹."], "on_the_method": {"caveats": ["The lowest frequency is too near zero to tell whether the crystal would distort, since for such a vibration a real one under 20 cm⁻¹ can't be told from an imaginary one."]}}, "run_times": {"this_calculation": ["Our DFT code, HSE06 DFPT Γ-point phonons with their ground state (6 atoms, 128 k-points): 2.7 min on 32 vCPUs (Intel Xeon)."]}}